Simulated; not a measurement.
{"title": "Selective deposition: binding and first reactions of MoO₂Cl₂ [dichlorodioxomolybdenum] on bare WC(0001), ending in W", "notation": "A star marks what is bound to the surface.", "series": [{"series": "Selective deposition: MoO₂Cl₂ [dichlorodioxomolybdenum] on each surface", "what_changes": "the surface"}, {"series": "Selective deposition: each precursor on bare WC(0001), ending in W", "what_changes": "the precursor"}], "method": {"slab": "The slab was cut from the bulk crystal, with 7 atomic layers, and W outermost on both sides. The lowest 3 are held at the bulk's places. For this record DFT relaxed all but the 36 held atoms of the slab's 84 (W₄₈C₃₆), in a periodic cell of 10.07 by 10.07 Å at 120° (0.88 nm²) that is 27.5 Å high.", "dft": "Plane-wave PAW DFT in our DFT code, with a cutoff of 540 eV (around which the plane waves fade out), a 3×3 mesh of k-points centred on Γ, Gaussian smearing of 0.2 eV and a dipole correction. Each gas is one molecule in a box, at the same cutoff. Structures were converged on r²SCAN+rVV10's own forces, to 0.03 eV/Å unless a doubt says otherwise, by our optimiser, in which a learned potential only chooses the next point. Each energy is then a single point with a search for lower electronic states, magnetic ones included. The values in optB88-vdW, rev-vdW-DF2 and RPBE are such single points on r²SCAN+rVV10's structures, and not those methods' own minima or saddles. RPBE has no dispersion term, so can put a state that dispersion binds, as it does a large adsorbed molecule, far too high. VASP 6.6.1 repeated r²SCAN+rVV10's single points, with its own PAW datasets and a cutoff of 600 eV.", "search_for_poses": "Poses of the whole molecule were proposed by the learned potential PET-MAD-S 1.6.0 and another learned potential, from 208 starts and by brief heating. DFT relaxed 7 of the lowest. The bound state is the lowest that stayed whole, of those and of the reactions' own starts, and a lower one may exist.", "search_for_reactions": "The sorts of reaction were chosen by rule, from the molecule's groups and the face's sites. Each was searched with the potential PET-MAD (PET-MAD-S 1.6, learned from r²SCAN without spin), with D3(BJ) added, from many docked starts at a few sites of each kind and from the lowest poses, by climbing from half-made bonds and by driving them. DFT followed the likeliest paths of the likeliest sorts, going by their tops and by how firmly their products are held. A product is its own path's, and a lower one may lie at another site. A saddle has a negative curvature in DFT, and was followed down on both sides. No barrier was searched for between the gas, the bound state and a path's own start. A lower path, or another reaction altogether, may exist.", "warnings": "The optimiser's points go through the program's interface for dynamics, which can warn of a trajectory's energy whenever the search jumps to an unrelated structure. A real change of electronic state at a given structure shows against its single point, and is then listed as a doubt.", "states": "All of these are r²SCAN+rVV10's, unless a key names another method. An atom's number is its place in the cell, and a bonded neighbour is any atom within about 1.3 times the sum of the covalent radii, which at a saddle can be a mere contact. Energies count from the surface before the step, with any arriving gas far away. An imaginary wavenumber is from DFT's curvature along a direction that the optimiser's model gave, so its size is a lower limit. Atoms' moments are Hirshfeld's. Where a molecule has no bound empty level, its LUMO is a state of its box. A d band's centre is taken from 10 eV below the Fermi level to 5 eV above. The dipole is the whole cell's, and is positive where its positive end is on top. Positions are those of the molecule and the atoms that hold it, with the vacuum along +z."}, "known_errors": ["This method's transition states missed our check against measurements: r²SCAN+rVV10 put 18 of 19, mostly of small molecules on silicon and metals, lower against the gas than experiments do, and was off by 0.38 eV on average (76% of their mean size, or 3.7 decades in a rate at 250 °C), and rev-vdW-DF2 by 0.30 eV (59%). A second check judged r²SCAN+rVV10's mean errors by pass marks that we fixed beforehand. Its measurements are mostly of small molecules, and its desorptions mostly of weakly bound ones, near 200 K. The 55 free-energy barriers to desorption from metals were 22% off, mostly too high, which passes, but is no better than guessing one value for all (rev-vdW-DF2 was 30% off, mostly too low, and misses). Without Au and Ag r²SCAN+rVV10's error is 32%, which would miss. The 31 on bare oxides and graphite were 18% off, which passes (rev-vdW-DF2 was 29% off, and misses). The 20 prefactors of desorption were 1.5 decades off, mostly too high, which only just passes, but is no better than guessing one value for all. The 16 free-energy barriers to a first reaction on metals were 26% off, mostly too low, which misses (rev-vdW-DF2 was 26% off, mostly too low, and misses). The 14 free-energy barriers to a layer's decomposition on metals were 51% off, mostly too high, which misses, and is no better than guessing one value for all (rev-vdW-DF2 was 50% off, and misses). The worst was four times too high, in a perfect layer that left its fragments no free site, and 3 more layers gave no value. The 10 chances that a precursor reacts at a collision were 4.2 decades off, too high in 8, which misses, and is no better than guessing one value for all (rev-vdW-DF2 was 4.0 decades off, too high in 8, and misses). About half of those references are our estimates from the dose that saturates a face, whereas the calculation is for its best site. The 12 chances that H₂ or CH₄ reacts at a collision with a metal were 1.6 decades off, too high in 12, which passes (rev-vdW-DF2 was 1.0 decades off, too high in 10, and passes). The 43 full layers' densities were 27% off, which misses. On metals the outcome was right for 42 of 43 molecules that react on heating, and 18 of 27 that leave whole, which misses. Another 5 of its slowest cases hadn't ended. No rate was checked for a precursor of Mo, Ru or Hf, on a native oxide, or for any precursor on a layer.", "In r²SCAN+rVV10, 39 bound states moved by 0.02 eV on average (1% of the binding), and by 0.2 eV at most. The tops of 34 fastest reactions moved by 0.11 eV (11% of the barrier): four were lower by 0.1 to 0.5 eV, and three were higher, the worst by 0.8 and 1.2 eV. Once a slower reaction's top fell by 0.5 eV, which made it the fastest. Both searches share their potentials and their rules for sites, so they can miss the same path.", "Outside the rates, energies are electronic ones, extrapolated to no smearing, with no zero-point, thermal or entropy terms and no spin–orbit coupling. They hold for this slab and coverage, and the slab's size wasn't varied for this case.", "The face is one ideal slab, without steps, defects or impurities other than any that its description names, and it carries one such molecule in each cell.", "These are calculated steps on ideal slabs, and no forecast of whether or where a film grows, even where the methods agree. A rule that we built on such steps called 22 of 50 published cases of selective deposition rightly (44%), where always saying “no selectivity” gets 25."], "doubts": ["Some of these results are doubtful; see the notes after them."], "binding": {"value": {"quantity": "adsorption energy, which is negative where it binds. With its sign turned it's the barrier to desorption, if none lies in the way of adsorption", "eV": {"r²SCAN+rVV10": -4.42, "optB88-vdW": -4.09, "rev-vdW-DF2": -4.07, "RPBE": -2.22, "r²SCAN+rVV10 in VASP": -4.42}, "agreement": "The slab's 3 methods with dispersion agree on the sign, and span 0.35 eV, or 8% of r²SCAN+rVV10's value. RPBE, without dispersion, has the same sign as r²SCAN+rVV10."}, "relaxed_poses_above_the_lowest_in_r²SCAN+rVV10_eV": "0.00 (it reacted), 0.26 (it reacted), 0.26 (it reacted), 1.10 (it reacted), 2.23, 2.27, 2.71 (it reacted). These are the relaxations' own energies, before any search for a lower magnetic state.", "held_by": "4 bonds between its O and the face's W and 1 bond between its Cl and the face's W", "shortest_distances_Å": {"its O to the face's W": 2.0, "its Cl to the face's W": 2.55}, "its_most_stretched_bond": "Mo–O, by 23%", "states": {"the surface alone": {"bonded_neighbours_Å": {"W73": "C71 2.16, C61 2.16, C70 2.16", "W76": "C72 2.16, C61 2.16, C64 2.16"}, "bader_charges_e": {"W73": 0.72, "W76": 0.72}, "work_function_eV": 5.17, "d_band_centres_from_the_fermi_level_eV": {"W73": -0.37, "W76": -0.37}, "dipole_e_Å": -0.01}, "the free molecule": {"bonded_neighbours_Å": {"Mo85": "O87 1.68, O86 1.68, Cl89 2.25, Cl88 2.25", "O86": "Mo85 1.68"}, "bader_charges_e": {"Mo85": 2.46, "O86": -0.75}, "homo_lumo_gap_eV": {"r²SCAN+rVV10": 4.18}}, "the bound molecule": {"bonded_neighbours_Å": {"W73": "O86 2.00, C71 2.15, C70 2.20, C61 2.27", "W76": "O87 2.11, C64 2.16, C61 2.18, C72 2.20", "Mo85": "O86 1.79, O87 2.07, Cl89 2.26, Cl88 2.37", "O86": "Mo85 1.79, W73 2.00"}, "bader_charges_e": {"W73": 1.06, "W76": 0.96, "Mo85": 1.56, "O86": -0.99, "sum over the atoms from the gas": -1.72}, "moments_muB": {"cell": 0.22, "W73": 0.01, "W76": -0.01, "Mo85": 0.29, "O86": 0.0}, "work_function_eV": 4.93, "dipole_e_Å": 0.1}}, "vibrations": {"method": "r²SCAN+rVV10, harmonic, with imaginary wavenumbers written as negative", "moving_atoms": "Cl2MoO2", "zero_point_energy_less_the_reactants_eV": 0.02, "wavenumbers_per_cm": [721, 592, 461, 452, 408, 358, 286, 236, 200, 173, 139, 103, 69, 61, 41]}, "positions_Å": "C61 -0.85 4.36 13.15; C64 1.69 2.91 13.08; C70 -3.35 2.91 13.14; C71 -3.36 5.82 13.09; C72 -0.86 1.45 13.10; W73 -2.63 4.43 14.56; W75 0.03 -0.02 14.47; W76 0.06 2.89 14.49; W84 -2.53 1.42 14.56; Mo85 -1.27 3.06 16.82; O86 -2.30 4.49 16.54; O87 -0.70 1.38 15.76; Cl88 -3.13 1.61 17.03; Cl89 0.39 3.31 18.34"}, "reactions": [{"sort": "scission of its Mo–Cl bond", "equation": "MoO₂Cl₂ → MoO₂Cl* + Cl*", "reacting_bonds": {"where_the_path's_search_began": "over one W atom", "bonds_to_break": ["Mo85–Cl88"], "pairs_that_the_search_drew_together": ["Mo85–W73", "Cl88–W73"]}, "outcome": "No barrier was found along this path. DFT followed it downhill to the reacted state. It starts 0.39 eV below the reactants apart, with the gas's nearest atom 3.8 Å from one of the surface's. The product has a lower form, which a learned potential found and DFT relaxed, and the way to it wasn't calculated. The reaction energy is that form's.", "values": [{"quantity": "reaction energy with all the products on the surface, from the reactants apart", "eV": {"r²SCAN+rVV10": -5.43, "optB88-vdW": -5.09, "rev-vdW-DF2": -5.09, "RPBE": -3.35, "r²SCAN+rVV10 in VASP": -5.43}, "agreement": "The slab's 3 methods with dispersion agree on the sign, and span 0.34 eV, or 6% of r²SCAN+rVV10's value. RPBE, without dispersion, has the same sign as r²SCAN+rVV10."}], "states": [{"state": "the path's start", "is": "no minimum, but the point from which DFT's free relaxation began, as the potential's search placed it", "energy_eV": -0.39, "lengths_Å": {"Mo85–Cl88": 2.25, "Mo85–W73": 4.74, "Cl88–W73": 3.77}}, {"state": "the path's end", "is": "a minimum", "energy_eV": -4.6, "lengths_Å": {"Mo85–Cl88": 3.55, "Mo85–W73": 2.72, "Cl88–W73": 2.62}, "bonded_neighbours_Å": {"W73": "C70 2.18, C71 2.20, C61 2.20, Cl88 2.62, Mo85 2.72", "Mo85": "O86 1.79, O87 1.79, Cl89 2.28, W73 2.72", "Cl88": "W77 2.47, W74 2.47, W73 2.62"}, "bader_charges_e": {"W73": 0.85, "Mo85": 1.54, "Cl88": -0.65, "sum over the atoms from the gas": -1.64}, "work_function_eV": 5.18, "dipole_e_Å": -0.02, "other_bonds_since_the_reactants": "W74–Cl88, W77–Cl88, W82–O87 and W84–O86 formed"}, {"state": "the settled product", "bonded_neighbours_Å": {"W73": "C70 2.15, C71 2.20, C61 2.20, Mo85 2.60", "Mo85": "O86 1.81, O87 1.81, Cl89 2.28, W73 2.60", "Cl88": "W74 2.49, W77 2.49, W81 2.49"}, "bader_charges_e": {"W73": 0.72, "Mo85": 1.49, "Cl88": -0.61}, "work_function_eV": 5.23, "dipole_e_Å": -0.04}], "positions_Å": {"the settled product": "C61 -0.83 4.35 13.08; C70 -3.36 2.90 13.16; C71 -3.37 5.82 13.08; W73 -2.51 4.37 14.49; W74 -2.58 7.27 14.47; W77 0.04 5.76 14.47; W81 -5.02 0.03 14.45; W82 -5.09 2.90 14.57; W84 -2.50 1.40 14.57; Mo85 -3.22 3.15 16.68; O86 -2.51 1.49 16.60; O87 -5.01 2.94 16.60; Cl88 -0.84 7.26 16.25; Cl89 -2.37 4.62 18.20"}}, {"sort": "scission of its Mo–O bond", "equation": "MoO₂Cl₂ → MoOCl* + O* + Cl*, in which further bonds part too", "reacting_bonds": {"where_the_path's_search_began": "with the molecule's Mo brought to a W atom bonded to three C and seven W, and its O to a W atom bonded to three C and seven W", "bonds_to_break": ["Mo85–O86"], "pairs_that_the_search_drew_together": ["Mo85–W73", "O86–W83"]}, "outcome": "One saddle was found on the path. The product has a lower form, which a learned potential found and DFT relaxed, and the way to it wasn't calculated. The reaction energy is that form's.", "doubts": ["Some of these results are doubtful; see the notes after them."], "values": [{"quantity": "barrier, from the bound molecule to the highest saddle", "eV": {"r²SCAN+rVV10": 1.24, "optB88-vdW": 1.0, "rev-vdW-DF2": 0.98, "RPBE": 1.19, "r²SCAN+rVV10 in VASP": 1.27}, "agreement": "The slab's 3 methods with dispersion span 0.26 eV, or 21% of r²SCAN+rVV10's value."}, {"quantity": "energy of the highest saddle, from the reactants apart", "eV": {"r²SCAN+rVV10": -3.18, "optB88-vdW": -3.09, "rev-vdW-DF2": -3.09, "RPBE": -1.03, "r²SCAN+rVV10 in VASP": -3.15}, "agreement": "The slab's 3 methods with dispersion agree on the sign, and span 0.09 eV, or 3% of r²SCAN+rVV10's value. RPBE, without dispersion, has the same sign as r²SCAN+rVV10."}, {"quantity": "reaction energy with all the products on the surface, from the reactants apart", "eV": {"r²SCAN+rVV10": -5.93, "optB88-vdW": -5.62, "rev-vdW-DF2": -5.62, "RPBE": -3.51, "r²SCAN+rVV10 in VASP": -5.92}, "agreement": "The slab's 3 methods with dispersion agree on the sign, and span 0.31 eV, or 5% of r²SCAN+rVV10's value. RPBE, without dispersion, has the same sign as r²SCAN+rVV10."}], "notes": ["In the potential, 5 of the 11 paths that were found reached the product with no saddle."], "states": [{"state": "the saddle", "is": "a saddle", "energy_eV": -3.18, "lengths_Å": {"Mo85–O86": 2.92, "Mo85–W73": 2.5, "O86–W83": 1.75}, "imaginary_wavenumber_per_cm": 80, "bonded_neighbours_Å": {"W73": "C61 2.12, C71 2.15, C70 2.17, Mo85 2.50, Cl89 2.57", "W83": "O86 1.75, C68 2.31, C67 2.34, C71 2.34", "Mo85": "O87 1.83, Cl88 2.48, W73 2.50", "O86": "W83 1.75"}, "bader_charges_e": {"W73": 1.0, "W83": 1.23, "Mo85": 0.87, "O86": -0.97, "sum over the atoms from the gas": -2.4}, "moments_muB": {"cell": 0.42, "W73": -0.02, "W83": 0.0, "Mo85": 0.32, "O86": 0.02}, "work_function_eV": 4.65, "dipole_e_Å": 0.24, "other_bonds_since_the_reactants": "W73–Cl89, W74–Cl89, W76–Cl88, W77–Cl89, W82–O87 and W84–Cl88 formed, and Mo85–Cl89 parted"}, {"state": "the settled product", "bonded_neighbours_Å": {"W73": "C71 2.14, C61 2.15, C70 2.19, Mo85 2.59, Cl89 2.60", "W83": "O86 2.03, C67 2.16, C68 2.16, C71 2.18", "Mo85": "O87 1.82, Cl88 2.44, W84 2.50, W73 2.59", "O86": "W83 2.03, W75 2.04, W80 2.06"}, "bader_charges_e": {"W73": 0.96, "W83": 1.14, "Mo85": 0.85, "O86": -1.15}, "moments_muB": {"cell": 0.84, "W73": 0.0, "W83": 0.0, "Mo85": 0.52, "O86": 0.0}, "work_function_eV": 4.8, "dipole_e_Å": 0.17}], "notes_on_the_results": {"doubts": ["By the path's start, W73–Cl89, W74–Cl89 and W77–Cl89 formed, and Mo85–Cl89 parted too. The energies include that.", "By the path's end, W75–Cl88, W76–Cl88 and W84–Cl88 formed, and Mo85–Cl88 parted too. The energies include that.", "Another proposed path, which might be lower, came to nothing in DFT. It reacted in another way first.", "The single point of the saddle has a force of 0.15 eV/Å, where the run that made its structure had 0.01. That run had no spin, and the single point has moments."]}}], "rates": {"about": "Rates are by transition-state theory, from each named method's energies on r²SCAN+rVV10's structures, with a value for each temperature. The spread is the range of the methods' logarithms. rev-vdW-DF2 and optB88-vdW are close kin, so their agreement shows little. Gases are ideal, with their translation, rigid rotation, symmetry number and spin. Calculated vibrations are r²SCAN+rVV10's harmonic ones, of the whole molecule and of the surface's light atoms that it engages. A small imaginary one counts as real, and any under 50 cm⁻¹ is raised to that. Estimated vibrations come from a rule of ours, which turns a gas's rigid motions into soft vibrations and is fitted to calculated ones, so their prefactors are only typical ones. On 919 calculated states, most of them outside that fit, it misses the free energy's thermal part by 12% on average (about 13-fold in a rate at 280 °C), and by far more with bulky ligands, so it's shifted to match a like calculated state where there is one. Every site is taken to cover 0.2 nm², to match the calculated one, to ignore its neighbours and to trap each molecule that strikes it while it's empty. Desorption follows from that by detailed balance. “At once” marks a constant over kT/h, about 10¹³ s⁻¹, where this theory fails and no spread is given. A reaction's rate is how fast an unreacted site is converted for good, if that were its only reaction. A product can fall back until its by-product leaves, or until a further step uses it up, which is assumed to take a second. Only the time that a site spends unreacted is counted, so a rate can exceed that step's. A reaction with no barrier, whose product lies below the bound molecule, is taken straight from the gas, with no wait as that molecule, so its rate is an upper limit. The rate includes the wait for a molecule, so it can't exceed the collisions, and methods that all reach that limit may still differ on the barrier. Tunnelling, other conformers and a weakly bound molecule's free gliding are left out, so the spread isn't the whole error. These are single steps on an ideal face, and not rates of growth.", "celsius": [150, 250, 350, 450], "gas_pressure_Pa": 10, "log10_collisions_with_a_site_per_second": [4.3, 4.2, 4.2, 4.1], "the_whole_molecule": {"vibrations": "calculated", "entropy_of_adsorption_J_per_mol_K_at_250_C_and_1_bar": -196, "desorption": {"log10_prefactor_per_second_at_250_C": 18.2, "arrhenius_activation_energy_eV_at_250_C": {"r²SCAN+rVV10": 4.33, "rev-vdW-DF2": 3.97, "optB88-vdW": 4.0}, "log10_rate_constant_per_second": {"r²SCAN+rVV10": [-33.4, -23.5, -16.8, -12.0], "rev-vdW-DF2": [-29.1, -20.1, -13.9, -9.5], "optB88-vdW": [-29.5, -20.3, -14.2, -9.7], "spread": [4.3, 3.4, 2.9, 2.5]}}, "log10_share_of_sites_taken_if_it_did_not_react": {"r²SCAN+rVV10": [0.0, 0.0, 0.0, 0.0], "rev-vdW-DF2": [0.0, 0.0, 0.0, 0.0], "optB88-vdW": [0.0, 0.0, 0.0, 0.0], "spread": [0.0, 0.0, 0.0, 0.0]}}, "reactions": [{"equation": "MoO₂Cl₂ → MoO₂Cl* + Cl*", "note": "No barrier was found on the path to its product, so its rate is an upper limit.", "vibrations": "calculated", "log10_chance_that_a_colliding_molecule_reacts_before_it_leaves": {"r²SCAN+rVV10": [0.0, 0.0, 0.0, 0.0], "rev-vdW-DF2": [0.0, 0.0, 0.0, 0.0], "optB88-vdW": [0.0, 0.0, 0.0, 0.0], "spread": [0.0, 0.0, 0.0, 0.0]}, "log10_rate_per_site_per_second_if_it_were_the_only_reaction": {"r²SCAN+rVV10": [4.3, 4.2, 4.2, 4.1], "rev-vdW-DF2": [4.3, 4.2, 4.2, 4.1], "optB88-vdW": [4.3, 4.2, 4.2, 4.1], "spread": [0.0, 0.0, 0.0, 0.0]}}, {"equation": "MoO₂Cl₂ → MoOCl* + O* + Cl*, in which further bonds part too", "vibrations": "calculated and estimated", "over_its_transition_state_from_the_bound_molecule": {"log10_prefactor_per_second_at_250_C": 12.6, "log10_rate_constant_per_second": {"r²SCAN+rVV10": [-2.7, 0.2, 2.2, 3.7], "rev-vdW-DF2": [0.4, 2.7, 4.3, 5.5], "optB88-vdW": [0.1, 2.5, 4.1, 5.3], "spread": [3.1, 2.5, 2.1, 1.8]}}, "log10_rate_per_site_per_second_if_it_were_the_only_reaction": {"r²SCAN+rVV10": [-2.7, 0.2, 2.2, 3.5], "rev-vdW-DF2": [0.4, 2.7, 3.9, 4.1], "optB88-vdW": [0.1, 2.5, 3.8, 4.1], "spread": [3.1, 2.5, 1.7, 0.6]}}]}, "notes_on_the_results": {"doubts": ["The bound molecule has a bond far longer than in the gas (Mo–O, by 23%), so it's only loosely called whole.", "The search for poses also met a reacted state (MoO₂Cl₂ → MoCl* + O* + O* + Cl*) at about -6.6 eV in r²SCAN+rVV10, below the bound molecule and every product on the surface that is given. No path to it is given, so the molecule may be held more firmly than these values and rates suggest.", "The single point of the bound molecule has a force of 0.11 eV/Å, where the run that made its structure had 0.03. That run had no spin, and the single point has moments."]}, "run_times": ["relaxations with a learned potential, and not DFT, 2 runs (89 atoms): 1 to 19 s each on one shared H100.", "anneals by molecular dynamics, and relaxations with a learned potential, and not DFT, 3 runs (89 atoms): 24 to 70 s each on one shared H100.", "search for poses with the learned potential PET-MAD-S 1.6.0 and D3 (89 atoms): 1,172 s on 16 vCPUs (AMD EPYC).", "r²SCAN+rVV10 relaxation in our DFT code, with the learned potential PET-MAD choosing the steps, 11 runs (84 to 89 atoms): 137 to 867 s each on 16 vCPUs (AMD EPYC, Intel Xeon).", "r²SCAN+rVV10 single point in our DFT code, with a search for lower electronic states, 10 runs (84 to 89 atoms): 401 to 1,931 s each on 16 vCPUs (AMD EPYC, Intel Xeon).", "r²SCAN+rVV10 relaxation of a molecule in our DFT code, with the learned potential PET-MAD choosing the steps (5 atoms): 22 s on 8 vCPUs (AMD EPYC).", "r²SCAN+rVV10 single point of a molecule in our DFT code, with a search for lower electronic states (5 atoms): 33 s on 8 vCPUs (AMD EPYC).", "search for the step's paths with the learned potential PET-MAD and D3(BJ), 2 runs (89 atoms): 2,506 to 3,891 s each on 16 vCPUs (AMD EPYC).", "r²SCAN+rVV10 search for saddles and their ends in our DFT code, with the learned potential PET-MAD choosing the steps, 2 runs (89 atoms): 1,149 to 12,237 s each on 32 vCPUs (Intel Xeon).", "rev-vdW-DF2 single point in our DFT code, with a search for lower electronic states, 5 runs (84 to 89 atoms): 211 to 656 s each on 16 vCPUs (AMD EPYC, Intel Xeon).", "optB88-vdW single point in our DFT code, with a search for lower electronic states, 5 runs (84 to 89 atoms): 386 to 964 s each on 16 vCPUs (AMD EPYC, Intel Xeon).", "RPBE single point in our DFT code, with a search for lower electronic states, 5 runs (84 to 89 atoms): 283 to 1,616 s each on 16 vCPUs (AMD EPYC, Intel Xeon).", "rev-vdW-DF2 single point of a molecule in our DFT code, with a search for lower electronic states (5 atoms): 16 s on 8 vCPUs (AMD EPYC).", "optB88-vdW single point of a molecule in our DFT code, with a search for lower electronic states (5 atoms): 15 s on 8 vCPUs (AMD EPYC).", "RPBE single point of a molecule in our DFT code, with a search for lower electronic states (5 atoms): 9 s on 8 vCPUs (AMD EPYC).", "rev-vdW-DF2 single points on 3 structures in our DFT code, with a search for lower electronic states (89 atoms): 1,064 s on 16 vCPUs (AMD EPYC).", "optB88-vdW single points on 3 structures in our DFT code, with a search for lower electronic states (89 atoms): 747 s on 16 vCPUs (AMD EPYC).", "RPBE single points on 3 structures in our DFT code, with a search for lower electronic states (89 atoms): 1,596 s on 16 vCPUs (AMD EPYC).", "r²SCAN+rVV10 force constants by finite differences in our DFT code, 2 runs (89 atoms): 1,005 to 3,103 s each on 16 vCPUs (Intel Xeon).", "r²SCAN+rVV10 force constants by finite differences in our DFT code (5 atoms): 143 s on 8 vCPUs (AMD EPYC)."]}